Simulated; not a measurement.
{"formula": "Rb2NaCu2Cl6", "space_group": "C2/m", "property": "magnetic ground state among collinear orders", "method": {"name": "r²SCAN+U+rVV10 (U = 3 eV on Cu)", "program": "dft", "known_error": "It can choose the wrong order, or give one to a crystal that really has none, and on three antiferromagnets of divalent Cu in our tests, r²SCAN with a U made the strongest coupling 1.3 to 1.9 times the measured one. Its competing phases and elements may have used any of our builds. Put on one zero, their energies agreed within 0.13 meV per atom in nine of ten, but about one magnetic run in fifty ended in another state."}, "notes": ["The moments are spins alone, and a site's is that within a sphere whose radius is about 0.4 of its atom's shortest bond.", "A label such as Cl1 counts that element's sites, in the structure's order."], "caution": "Some of these results are doubtful; see the notes after them.", "structure": {"cell": {"a": 12.702, "b": 6.995, "c": 7.582, "beta": 118.67}, "sites": [["Rb", "4i", 0.2236, 0, 0.7084], ["Na", "2a", 0, 0, 0], ["Cu", "4i", 0.441, 0, 0.2834], ["Cl", "4i", 0.2466, 0, 0.1608], ["Cl", "8j", 0.0503, 0.249, 0.3067]], "relaxed_in": "r²SCAN+U+rVV10 (U = 3 eV on Cu)", "starting_structure": "a calculated one from the Alexandria database"}, "values": {"magnetic_order": "ferromagnetic", "kind_of_order_is_decided_in_this_method": false, "net_moment_μB_per_formula_unit": 1.0, "magnetisation_T": 0.039, "site_moments_μB": {"Cu": 0.3, "Cl1": 0.03, "Cl2": 0.06}, "spin_polarisation_at_fermi_level_percent": -100, "whole_band_gap_of_the_insulating_spin_eV": 4.39, "list_of_orders": [{"order": "parallel spins", "energy_meV_per_magnetic_atom": 0}, {"order": "spins opposed in none of the Cu–Cu pairs at 2.88 Å, all at 5.19 Å and all at 5.85 Å", "energy_meV_per_magnetic_atom": 0.1}, {"order": "spins opposed in none of the Cu–Cu pairs at 2.88 Å, none at 5.19 Å and all at 5.85 Å", "energy_meV_per_magnetic_atom": 0.3}, {"order": "spins opposed in none of the Cu–Cu pairs at 2.88 Å, all at 5.19 Å and none at 5.85 Å", "energy_meV_per_magnetic_atom": 0.4}, {"order": "spins opposed in all of the Cu–Cu pairs at 2.88 Å, all at 5.19 Å and none at 5.85 Å", "energy_meV_per_magnetic_atom": 0.8}]}, "ground_state": {"method": "r²SCAN+U+rVV10", "program": "dft", "energy_above_hull_meV_per_atom": 60}, "notes_on_the_results": {"notes": ["By their coarse meshes of k-points, the list's energies can be several meV off.", "The polarisation is averaged over about 0.1 eV, and is negative since it favours the minority spin.", "The magnetic order is undecided, since the lowest states are too close to rank with confidence. One of them has opposed spins and no net moment, and the values are for another.", "This is the lowest state found from 19 collinear starts. The list's distances and energies, per Cu, are from rougher runs with fewer k-points, on the structure relaxed from parallel spins. With the full k-points, and relaxed only where that promised a gain, the best other state lies 0.1 meV per Cu higher. The list leaves out further states, from +1.2 up.", "The electrons with a U may settle in several states, and this is the lowest that a search found in this cell.", "The ground state's Fermi level lies about 0.2 eV above a gap of about 0.5 eV, with 1 electron between them for every 11 atoms, and about 0.3 eV below a gap of about 3.4 eV, with 1 hole between them for every 11 atoms. It is a half-metal, with its gap in the majority spin.", "The crystal comes out as a metal with its U, which suits insulators: a U favours moments, and an order of charges or orbitals that would open a gap can be missed."]}}